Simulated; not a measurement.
{"conductor": "Pt (fcc)", "space_group": "Fm-3m (225)", "shape": "a free-standing wire along [111]", "atoms_in_the_bare_cut's_repeat": "Pt19", "nominal_diameter_nm_at_PBEsol's_lattice": 0.73, "series": ["The wires of Pt (fcc) along [111]", "Conductors' bare wires of about 0.8 nm in diameter"], "about": "The ballistic conductance counts the channels that are open along the current, with the atoms at rest. It's the most that this perfect periodic structure could pass, with ideal contacts, and isn't a resistivity: a real line conducts far less once it's longer than a mean free path, and roughness can scatter its surface's states most.", "method": "Plane-wave PAW DFT in VASP, in PBEsol, r²SCAN and RPBE, at 450 eV, with the datasets Pt, about 11 Å of vacuum and no dipole correction. The structure is PBEsol's, and in r²SCAN and RPBE it's scaled evenly to that method's own bulk volume, without being relaxed again. The self-consistent run, which gives the work function, has a Gaussian smearing of 0.06 eV, and k-points that span 60 Å or more. In its fixed potential we took the bands and their slopes at 30 k-points in PBEsol, on a mesh that is 3 times as fine near the Fermi level. Our own script then continued each level linearly across its cell of that mesh, found the chemical potential at 300 K, and averaged the number of open channels over the electrons' energies. The bulk's values are calculated likewise, along the same direction. The nominal diameter and cross-section are those of a cylinder that holds the conductor's atoms at the bulk's mean volume for an atom. The excess energy is at 0 K, over as much of the bulk crystal as its atoms make. 1 fΩ m² is 10⁻¹⁵ Ω m², and one quantum is 77.5 µS.", "structure_found_by": "Of the round cuts of about this diameter through the crystal, we took the one that breaks the fewest bonds for its girth, by a count of bonds and not by DFT. It keeps PBEsol's bulk lattice along its axis, in the shortest repeat. PBEsol relaxed all its atoms, both as cut and from a shaken start with no symmetry. The shaken one ended no lower, to within 7 meV, so PBEsol then relaxed the other. Longer repeats and other packings weren't searched, so it needn't be the lowest form, and a real wire might reconstruct or break up. PBEsol's relaxation has 0.1 eV of smearing, and k-points that span 40 Å or more. With those it also tried a start with parallel moments and one with mixed signs. The cell is 0.097 eV lower with moments, so it was relaxed again with them, and the other methods start from those. Each method's final run also started from larger moments, whose state is taken, with no further relaxation, if it's over 3 meV lower. PBEsol was also searched again with its final run's settings, from parallel and mixed moments, and the lowest settled state is taken if it's over 3 meV lower, in that method alone and with no further relaxation. Another magnetic order may be lower still.", "tests": "Our sums gave free electrons' exact conductance within 1% in one, two and three dimensions, but they can miscount at a node or a small gap, usually upwards, unless the mesh there is very fine. Several metals' bulk conductances are within about 1% of those that a second code, our DFT code, gave by another method, and CoSi's and CuAl2's within 3%. A finer mesh moved most tested bulks' by at most about 1%. In six wires, of Cu, Ru, Mo, NiAl, CoSi and NbAs, a cutoff of 600 eV, 5 Å more vacuum or denser k-points in the self-consistent run moved r²SCAN's conductance by at most 1.3%, its excess energy by 0.2% and its work function by 0.09 eV (2%). Two other settings matter more. ", "lab_check": "The conductance hasn't been checked against measurements. The work functions missed our check, on 24 clean faces of ten elements, in films of 1.5 nm or more, against Derry, Kern and Worth's recommended values (as arXiv:1902.07811 quotes them). On average r²SCAN's were 0.28 eV (5.9%) off, PBEsol's 0.20 eV (4.2%) and RPBE's 0.41 eV (8.7%), mostly too low, where our mark was 5%. Their changes between faces were 38 to 43% off, against a mark of 35%, though about 89% had the right sign.", "results": {"PBEsol": {"ballistic_conductance_along": {"[111]": {"in_quanta_of_2e2_over_h": 6.55, "per_area_of_the_cross_section_per_fOhm_m2": 1.21, "the_bulk's_per_fOhm_m2": 2.11, "over_the_bulk's": 0.572, "quanta_with_the_chemical_potential_shifted_by_eV": {"-0.2": 4.3, "-0.1": 5.1, "+0.1": 5.02, "+0.2": 4.52}, "percent_in_the_up_spin": 55, "conductivity_over_the_bulk's_if_all_states_had_one_lifetime": 0.407}}, "density_of_states_at_the_chemical_potential_per_eV_and_atom_of_the_conductor": 1.62, "the_bulk's_density_of_states": 2.0, "work_function_eV": 5.13, "excess_energy_eV_per_atom": 1.217, "excess_energy_per_nominal_surface_J_m2": 2.37, "moments_in_the_atoms'_spheres_muB": {"least": 0.08, "most": 0.53, "sum": 2.87}}, "r²SCAN": {"lengths_scaled_by": 1.0068, "ballistic_conductance_along": {"[111]": {"in_quanta_of_2e2_over_h": 4.55, "per_area_of_the_cross_section_per_fOhm_m2": 0.826, "the_bulk's_per_fOhm_m2": 2.0, "over_the_bulk's": 0.412, "quanta_with_the_chemical_potential_shifted_by_eV": {"-0.2": 5.16, "-0.1": 6.24, "+0.1": 5.82, "+0.2": 5.13}, "percent_in_the_up_spin": 54, "conductivity_over_the_bulk's_if_all_states_had_one_lifetime": 0.341}}, "density_of_states_at_the_chemical_potential_per_eV_and_atom_of_the_conductor": 1.07, "the_bulk's_density_of_states": 1.97, "work_function_eV": 5.06, "excess_energy_eV_per_atom": 1.1, "excess_energy_per_nominal_surface_J_m2": 2.12, "moments_in_the_atoms'_spheres_muB": {"least": 0.18, "most": 0.62, "sum": 4.58}}, "RPBE": {"lengths_scaled_by": 1.0189, "ballistic_conductance_along": {"[111]": {"in_quanta_of_2e2_over_h": 5.83, "per_area_of_the_cross_section_per_fOhm_m2": 1.03, "the_bulk's_per_fOhm_m2": 1.99, "over_the_bulk's": 0.519, "quanta_with_the_chemical_potential_shifted_by_eV": {"-0.2": 4.77, "-0.1": 5.68, "+0.1": 5.59, "+0.2": 4.78}, "percent_in_the_up_spin": 55, "conductivity_over_the_bulk's_if_all_states_had_one_lifetime": 0.352}}, "density_of_states_at_the_chemical_potential_per_eV_and_atom_of_the_conductor": 1.57, "the_bulk's_density_of_states": 2.21, "work_function_eV": 4.92, "excess_energy_eV_per_atom": 0.869, "excess_energy_per_nominal_surface_J_m2": 1.63, "moments_in_the_atoms'_spheres_muB": {"least": 0.13, "most": 0.58, "sum": 3.7}}, "PBEsol+SOC": {"no_result": "It's magnetic in PBEsol, and we added spin–orbit coupling only where there are no moments."}}, "agreement_on_the_conductance_per_area": {"[111]": {"range_across_methods_as_percent_of_their_mean": 37, "it_is": "below the bulk's in every method"}}, "inside_the_wire": {"about": "In PBEsol. The shares of the conductance along [111] weigh each state by its projections on the atoms' spheres, which favour d orbitals.", "a_bond_joins_atoms_of_the_ideal_cut_within_A": 3.32, "percent_of_the_bulk's_bonds_lost": 37, "mean_change_in_a_bond's_length_percent": -2.2, "widest_distance_across_between_nuclei_A": 5.9, "percent_of_atoms_that_lost_a_bond": 95, "percent_of_the_conductance_on_those": 96}, "structure_in_PBEsol": {"repeat_A": [[6.7847, 0.0, 0.0]], "currents'_directions": {"[111]": [1.0, 0.0, 0.0]}, "atoms_A": [["Pt", 0.0, 4.35, 7.534], ["Pt", 4.456, 5.222, 9.044], ["Pt", 2.328, 6.093, 7.534], ["Pt", 2.328, 3.478, 6.025], ["Pt", 4.456, 2.607, 7.534], ["Pt", 4.456, 5.222, 6.025], ["Pt", 2.328, 3.478, 9.044], ["Pt", 0.0, 6.667, 8.872], ["Pt", 0.0, 2.033, 6.197], ["Pt", 0.0, 4.35, 4.859], ["Pt", 0.0, 4.35, 10.21], ["Pt", 0.0, 6.667, 6.197], ["Pt", 0.0, 2.033, 8.872], ["Pt", 2.125, 5.828, 10.094], ["Pt", 4.66, 7.306, 7.534], ["Pt", 4.66, 2.872, 4.975], ["Pt", 2.125, 1.395, 7.534], ["Pt", 2.125, 5.828, 4.975], ["Pt", 4.66, 2.872, 10.094]], "their_moments_muB": [0.54, 0.09, 0.09, 0.09, 0.09, 0.09, 0.09, 0.23, 0.23, 0.23, 0.23, 0.23, 0.23, 0.09, 0.09, 0.09, 0.09, 0.09, 0.09]}, "run_times": ["PBEsol relaxation of a bulk crystal, in VASP, 2 runs (1 atoms): 8 to 11 s each on 16 vCPUs (AMD EPYC).", "PBEsol bands of a bulk crystal, in VASP (1 atoms): 111 s on 16 vCPUs (AMD EPYC).", "r²SCAN relaxation of a bulk crystal, in VASP, 2 runs (1 atoms): 14 to 28 s each on 16 vCPUs (AMD EPYC).", "r²SCAN bands of a bulk crystal, in VASP (1 atoms): 319 s on 16 vCPUs (AMD EPYC).", "RPBE relaxation of a bulk crystal, in VASP, 2 runs (1 atoms): 6 to 22 s each on 16 vCPUs (AMD EPYC).", "RPBE bands of a bulk crystal, in VASP (1 atoms): 39 s on 16 vCPUs (AMD EPYC).", "PBEsol bands with spin–orbit coupling of a bulk crystal, in VASP (1 atoms): 564 s on 16 vCPUs (AMD EPYC).", "PBEsol relaxation of a wire, in VASP, 4 runs (19 atoms): 53 to 437 s each on 32 vCPUs (AMD EPYC, Intel Xeon).", "PBEsol single point of a wire, in VASP, 5 runs (19 atoms): 97 to 357 s each on 32 vCPUs (AMD EPYC, Intel Xeon).", "PBEsol bands of a wire, in VASP (19 atoms): 988 s on 32 vCPUs (Intel Xeon).", "PBEsol single point of a bulk crystal, in VASP (1 atoms): 16 s on 16 vCPUs (AMD EPYC).", "r²SCAN bands of a wire, in VASP (19 atoms): 2,458 s on 32 vCPUs (AMD EPYC).", "r²SCAN single point of a wire, in VASP (19 atoms): 821 s on 32 vCPUs (Intel Xeon).", "r²SCAN single point of a bulk crystal, in VASP (1 atoms): 33 s on 16 vCPUs (Intel Xeon).", "RPBE bands of a wire, in VASP (19 atoms): 1,396 s on 32 vCPUs (AMD EPYC).", "RPBE single point of a wire, in VASP (19 atoms): 379 s on 32 vCPUs (Intel Xeon).", "RPBE single point of a bulk crystal, in VASP (1 atoms): 31 s on 16 vCPUs (AMD EPYC)."]}